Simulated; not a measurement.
{"material": "amorphous Al₇₀Hf₃₀ oxynitride with 39% N", "family": "amorphous high-κ oxides", "design": {"base": "Al", "second": "Hf", "second_percent": 30, "third": null, "third_percent": 0, "fourth": null, "fourth_percent": 0, "nitrogen": 39}, "nominal_atomic_percent": {"Al": 29.4, "Hf": 12.6, "N": 22.62, "O": 35.38}, "method": "One cell of this glass, which learned potentials quenched from the melt and DFT then relaxed. One cell's values scatter about the glass's. Springs kept the hot anions from pairing. So fast a quench leaves more disorder than a real glass has, and the composition may really crystallise or unmix. VASP then calculated the cells in r²SCAN+rVV10 at one k-point, without spin. A cell counts as relaxed if no force is over 0.15 eV/Å. A learned potential proposes how the ions follow a strain or a field, and directions in which it slides are pinned. That can leave one cell's modulus a fifth too high. The moduli are Voigt's averages, an upper bound. Neighbours are counted within 1.32 times the cation's usual distance to its three nearest anions, and their means are over the cations. The mean bond length averages each kind of bond's median. The formation energy is from the elements' crystals and molecules, whose runs had their own cutoff and k-meshes, with no correction. The electrons' responses are plain r²SCAN's. The spectrum is of independent electrons on a finer mesh, with the empty bands raised by HSE06's shift. Tauc's line is fitted where α is 30,000 to 200,000 per cm, and no gap is given where it ends well below the cells' lowest transitions. The index is at 633 nm, from ε∞ in a finite field, with that spectrum's dispersion.", "check_against_measurements": {"summary": "Against measurements on dense films and bulk glasses of oxides and oxynitrides, this method's mean error, and its root-mean-square error in a change, were: density 1% low and 5% (45 cases); Young's modulus 18% low and 21% (29 cases); index 1% high and 3% (34 cases); dielectric constant κ 3% low and 37% (76 cases); Tauc gap 13% low and 23% (31 cases, and 1 with no value). Over amorphous materials of all sorts, they were 1% high and 2% for 50 bond lengths, and 1% high and 13% for 53 coordination numbers. No formation energy or thermal conductivity was compared.", "properties": {"density": {"bar": "met", "least_change_taken_as_resolved": "12%"}, "Young's modulus": {"bar": "missed, with an error in a change of 21% (23% among films), against a bar of 11% and 64% for predicting no change", "least_change_taken_as_resolved": "26%"}, "refractive index": {"bar": "missed, with an error in a change of 4.1% among films, against a bar of 3.5% and 19% for predicting no change", "least_change_taken_as_resolved": "7%"}, "dielectric constant κ": {"bar": "missed, with an error in a change of 37% (45% among films), against a bar of 15% and 90% for predicting no change", "least_change_taken_as_resolved": "57%"}, "Tauc gap": {"bar": "missed, with an error in a change of 23%, against a bar of 9% and 39% for predicting no change", "least_change_taken_as_resolved": "26%"}, "mean bond length": {"bar": "missed, with an error in a change of 2.7% among films, against a bar of 2% and 22% for predicting no change", "least_change_taken_as_resolved": "4%"}, "mean coordination number": {"bar": "missed, with an error in a change of 13% (15% among films), against a bar of 10% and 69% for predicting no change", "least_change_taken_as_resolved": "17%"}}}, "atoms_in_the_cell": {"Al": 29, "Hf": 13, "N": 23, "O": 35}, "density_g_per_cm3": 5.664, "youngs_modulus_gpa": 195.846, "mean_coordination": 4.738, "mean_bond_length_angstrom": 1.949, "formation_energy_ev_per_atom": -2.578, "bulk_modulus_gpa": 146.01, "shear_modulus_gpa": 76.715, "failures": [], "structure_from_the_learned_potential": {"cubic_cell_side_angstrom": 10.547, "positions_angstrom": {"Al": [[0.552, 7.627, 9.108], [1.568, 5.162, 8.574], [10.381, 4.842, 5.843], [5.452, 1.597, 1.796], [8.179, 1.077, 7.645], [7.015, 7.366, 1.712], [2.732, 1.097, 1.631], [10.0, 9.662, 5.305], [6.274, 4.576, 0.908], [3.643, 6.877, 7.842], [6.531, 6.856, 9.319], [0.931, 7.373, 6.315], [0.076, 10.45, 7.834], [7.123, 8.427, 4.793], [3.785, 4.2, 9.922], [2.531, 2.004, 5.422], [7.628, 3.439, 6.078], [0.381, 1.187, 2.999], [0.766, 7.63, 1.199], [4.274, 7.525, 5.188], [6.4, 3.682, 8.654], [2.655, 9.864, 6.356], [3.261, 3.906, 3.009], [2.535, 4.958, 5.798], [0.757, 6.004, 3.272], [8.808, 7.648, 7.018], [0.373, 0.008, 0.118], [9.784, 1.91, 5.274], [1.923, 9.034, 3.71]], "Hf": [[5.076, 9.423, 2.735], [3.055, 1.592, 8.823], [3.977, 8.991, 10.427], [8.534, 9.156, 9.546], [5.541, 4.972, 5.104], [8.236, 0.278, 2.683], [8.581, 1.911, 0.014], [5.538, 1.12, 5.113], [3.661, 6.622, 1.94], [8.634, 4.062, 2.933], [5.72, 9.21, 7.714], [0.943, 4.035, 0.85], [8.891, 5.658, 0.154]], "N": [[9.756, 0.666, 9.305], [3.993, 5.961, 6.156], [9.568, 0.522, 6.457], [3.579, 0.489, 5.242], [4.371, 0.093, 1.278], [7.418, 5.551, 1.987], [2.128, 3.385, 9.868], [1.819, 7.141, 7.873], [7.83, 7.557, 0.079], [5.261, 7.921, 1.347], [2.544, 7.727, 0.602], [6.916, 5.065, 9.755], [3.617, 8.201, 3.625], [10.522, 8.767, 0.023], [0.181, 5.778, 9.671], [9.978, 8.671, 7.975], [6.22, 0.703, 3.246], [7.297, 7.788, 7.925], [1.208, 9.025, 5.473], [9.383, 3.639, 0.88], [4.886, 7.721, 8.999], [2.084, 5.132, 2.242], [8.991, 2.061, 3.563]], "O": [[10.27, 6.151, 1.687], [7.158, 1.76, 6.316], [6.605, 2.802, 1.148], [7.655, 0.215, 0.729], [9.876, 6.371, 6.502], [8.737, 8.391, 5.392], [9.869, 10.137, 3.643], [3.38, 5.346, 8.715], [4.35, 10.435, 8.794], [1.835, 0.059, 7.784], [4.525, 5.164, 3.372], [1.809, 10.535, 2.738], [7.244, 8.724, 3.018], [6.233, 9.677, 5.687], [2.638, 3.622, 4.651], [2.864, 2.396, 7.1], [7.462, 4.382, 4.604], [1.399, 2.392, 2.035], [7.217, 10.388, 8.447], [7.759, 2.493, 8.764], [1.412, 6.148, 5.022], [4.544, 4.988, 0.762], [2.072, 0.545, 10.532], [9.999, 0.816, 1.424], [4.837, 2.942, 9.212], [10.141, 4.824, 4.029], [0.93, 7.792, 2.956], [1.238, 4.483, 6.922], [6.498, 4.366, 7.023], [5.154, 3.029, 4.992], [0.896, 1.679, 4.741], [3.925, 8.58, 6.607], [3.926, 2.464, 2.189], [6.015, 7.095, 4.875], [9.391, 3.398, 6.219]]}}, "structure_relaxed_by_dft": {"cubic_cell_side_angstrom": 10.532, "positions_angstrom": {"Al": [[0.543, 7.618, 9.103], [1.582, 5.155, 8.577], [10.363, 4.826, 5.857], [5.428, 1.596, 1.792], [8.193, 1.084, 7.645], [6.995, 7.351, 1.71], [2.714, 1.101, 1.63], [9.996, 9.648, 5.294], [6.269, 4.548, 0.899], [3.639, 6.871, 7.85], [6.518, 6.84, 9.293], [0.943, 7.358, 6.306], [0.076, 10.426, 7.824], [7.122, 8.409, 4.781], [3.783, 4.184, 9.916], [2.532, 2.003, 5.412], [7.61, 3.431, 6.06], [0.36, 1.203, 2.992], [0.745, 7.614, 1.209], [4.264, 7.502, 5.183], [6.388, 3.667, 8.639], [2.663, 9.854, 6.346], [3.274, 3.915, 3.009], [2.543, 4.933, 5.812], [0.77, 5.987, 3.286], [8.797, 7.643, 7.013], [0.358, 0.018, 0.111], [9.768, 1.909, 5.267], [1.907, 9.018, 3.696]], "Hf": [[5.066, 9.42, 2.748], [3.054, 1.587, 8.809], [3.952, 8.985, 10.419], [8.497, 9.16, 9.565], [5.549, 4.984, 5.101], [8.226, 0.248, 2.652], [8.554, 1.911, 0.014], [5.549, 1.13, 5.101], [3.666, 6.615, 1.941], [8.635, 4.078, 2.939], [5.705, 9.207, 7.687], [0.936, 4.045, 0.848], [8.879, 5.644, 0.134]], "N": [[9.742, 0.683, 9.274], [4.0, 5.946, 6.171], [9.556, 0.517, 6.444], [3.594, 0.494, 5.239], [4.348, 0.097, 1.29], [7.39, 5.537, 1.985], [2.116, 3.387, 9.85], [1.813, 7.12, 7.878], [7.798, 7.537, 0.067], [5.241, 7.928, 1.349], [2.525, 7.723, 0.609], [6.901, 5.05, 9.734], [3.598, 8.178, 3.619], [10.49, 8.757, 0.035], [0.185, 5.761, 9.673], [9.964, 8.662, 7.973], [6.226, 0.706, 3.223], [7.267, 7.764, 7.891], [1.215, 9.012, 5.467], [9.359, 3.633, 0.869], [4.882, 7.724, 8.996], [2.085, 5.128, 2.24], [8.984, 2.066, 3.551]], "O": [[10.24, 6.113, 1.701], [7.156, 1.747, 6.304], [6.61, 2.762, 1.114], [7.665, 0.134, 0.681], [9.866, 6.367, 6.492], [8.73, 8.39, 5.387], [9.855, 10.135, 3.636], [3.393, 5.345, 8.727], [4.35, 10.43, 8.785], [1.836, 0.066, 7.768], [4.511, 5.188, 3.38], [1.789, 10.525, 2.732], [7.245, 8.716, 3.005], [6.211, 9.656, 5.644], [2.648, 3.617, 4.644], [2.875, 2.409, 7.086], [7.482, 4.414, 4.611], [1.378, 2.395, 2.02], [7.21, 10.373, 8.412], [7.748, 2.489, 8.746], [1.437, 6.136, 5.023], [4.542, 4.959, 0.778], [2.061, 0.549, 10.51], [9.962, 0.829, 1.408], [4.828, 2.917, 9.204], [10.151, 4.805, 4.044], [0.909, 7.769, 2.965], [1.233, 4.475, 6.931], [6.468, 4.34, 7.009], [5.184, 3.035, 4.927], [0.896, 1.678, 4.736], [3.918, 8.56, 6.599], [3.91, 2.47, 2.177], [6.008, 7.087, 4.86], [9.37, 3.386, 6.227]]}}, "run_times": ["melt and quench on the learned potential PET-MAD-S 1.6 (with VASP's single points, to correct its pressure), 6 runs (100 atoms): 3,131 to 8,741 s each on 4 vCPUs (AMD EPYC, Intel Xeon).", "r²SCAN+rVV10 relaxation in VASP, 6 runs (100 atoms): 246 to 717 s each on 16 vCPUs (AMD EPYC, Intel Xeon).", "r²SCAN response to a field in VASP, 4 runs (100 atoms): 1,049 to 1,281 s each on 16 vCPUs (AMD EPYC, Intel Xeon).", "r²SCAN+rVV10 force constants in VASP, 4 runs (100 atoms): 392 to 657 s each on 16 vCPUs (AMD EPYC).", "r²SCAN+rVV10 elastic constants in VASP, 6 runs (100 atoms): 687 to 1,460 s each on 16 vCPUs (AMD EPYC, Intel Xeon).", "HSE06 levels in VASP, 4 runs (100 atoms): 68 to 199 s each on 16 vCPUs (AMD EPYC).", "r²SCAN optical spectrum in VASP, 4 runs (100 atoms): 458 to 608 s each on 16 vCPUs (AMD EPYC)."]}